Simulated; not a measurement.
{"formula": "BaSr2Mg2Ga2", "space_group": "R-3m", "property": "Bader charges", "method": {"name": "r²SCAN, with Bader's analysis of the density", "program": "our DFT code", "known_error": "In our tests on over 100 crystals, our DFT code's and VASP's mean charges of an element differed by 0.01 e in the median, and by about 0.3 e at most, in perchlorates, where our DFT code's match a calculation with all the electrons."}, "notes": ["A Bader charge is not an oxidation state: in a salt it's usually smaller, and in an alloy it also counts how the atoms share the space.", "Our own script averages the atoms' charges, and gives any maximum of the density on a bond between two like atoms of a non-metal or metalloid to those atoms.", "Electrons between the atoms, as in an electride, count as an atom's unless the density has a maximum there."], "values": {"mean_charges_e": {"Ba": 1.17, "Sr": 1.18, "Mg": 1.0, "Ga": -2.77}, "mean_basin_volumes_Å3": {"Ba": 33.2, "Sr": 25.7, "Mg": 16.0, "Ga": 58.4}}, "structure": {"cell": {"a": 4.973, "c": 32.703}, "sites": [["Ba", "3a", 0, 0, 0], ["Sr", "6c", 0, 0, 0.1268], ["Mg", "6c", 0, 0, 0.406], ["Ga", "6c", 0, 0, 0.2558]], "relaxed_in": "r²SCAN", "starting_structure": "a calculated one from the Alexandria database"}, "ground_state": {"method": "r²SCAN", "program": "our DFT code", "energy_above_hull_meV_per_atom": 68, "magnetic_order": "none"}, "run_times": {"this_property": ["Our DFT code, r²SCAN single point with Bader charges (7 atoms, 400 k-points): 17 s on 4 vCPUs (AMD EPYC)."]}}